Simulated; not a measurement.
{"formula": "SrPtP2", "space_group": "Cmcm", "property": "electric field gradients and quadrupole couplings", "method": {"name": "r²SCAN", "program": "dft", "known_error": "In our tests on 74 crystals, 83 quadrupole couplings of various elements lay typically 10% from the measured ones, and within 25% four times in five, though small ones can be far off."}, "notes": ["The gradients are for atoms at rest. Vzz is the tensor's principal value of largest size. A coupling is the size of eQVzz/h, for the isotope's tabulated quadrupole moment Q (Stone, IAEA, INDC(NDS)-0833, 2021).", "Spin–orbit coupling is left out, which can move the gradients at and beside Pt. In our tests it moved some heavy elements' by next to nothing, and Bi's in Bi₂Se₃ by over half."], "caution": "Some of these results are doubtful; see the notes after them.", "values": {"sites": {"Sr": {"Vzz_1e21_V_per_m2": -2.42, "asymmetry": 0.57, "Vzz_axis": "along a", "isotope": "87Sr", "quadrupole_coupling_size_MHz": 17.8, "highest_NQR_line_MHz": 2.9}, "Pt": {"Vzz_1e21_V_per_m2": null}, "P": {"Vzz_1e21_V_per_m2": 6.24, "asymmetry": 0.21}}}, "structure": {"cell": {"a": 3.849, "b": 11.883, "c": 7.279}, "sites": [["Sr", "4c", 0, 0.1683, 0.25], ["Pt", "4c", 0, 0.9027, 0.25], ["P", "8f", 0, 0.4127, 0.0529]], "relaxed_in": "r²SCAN", "starting_structure": "a calculated one from the Alexandria database"}, "ground_state": {"method": "r²SCAN", "program": "dft", "energy_above_hull_meV_per_atom": 46, "magnetic_order": "none"}, "notes_on_the_results": {"notes": ["In 10²¹ V/m², Vzz comes out as +48.1 (asymmetry 0.33) at Pt. That isn't given as a value, since it's what is left of large parts that cancel, on which our codes have disagreed.", "At P, a coarser mesh of k-points may change the gradient by up to a quarter, or by 0.04 × 10²¹ V/m² where it is small."]}, "run_times": {"this_property": ["r²SCAN single point with electric field gradients, 2 runs (8 atoms): 17 s (1,152 k-points) and 18 s (2,400 k-points) on 16 vCPUs (Intel Xeon)."]}}